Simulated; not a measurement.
{"material": "amorphous Si₃N₄ on monolayer WS₂", "family": "amorphous insulators on monolayer channels", "design": {"channel": "WS2", "host": "Si", "guest": "Si", "share": 0.3, "nitrogen": 1}, "what": "one periodic stack of amorphous Si₃N₄ and monolayer WS₂, with two interfaces", "formula": "W12H8N88S24Si64", "method": "A stack is periodic, with one perfect trigonal prismatic sheet of 12 formula units between the two faces of a film of the insulator. The film was melted and quenched alone by the learned potential PET-MAD, with every mass set to 25 u, and four hydrogens on each face, which extra anions balance (two H₂O in an oxide). Restraints kept it within 21 Å, the anions apart, and each hydrogen on an anion near its face. That potential, with D3's dispersion, laid the sheet on the film and set the stack's height. Then r²SCAN+rVV10 relaxed its atoms for up to about eight steps at Γ, and r²SCAN at one other k-point lined up the sheet and the film's middle by the potentials at their atoms. The insulator's edges are medians over 4 cells of the glass alone, which PET-MAD quenched and r²SCAN relaxed. They are from PBE0 with 1/ε∞ of exact exchange, in one snapshot of PET-MAD's zero-point and 300 K vibrations. The sheet is cut from the 2H crystal, as r²SCAN+rVV10 relaxes that. Its edges are the free sheet's in HSE06, each moved as spin–orbit coupling moves r²SCAN's. The code is our DFT code, but for the crystal, the spin–orbit shifts and the glass's ε∞, which are VASP's.", "check_against_measurements": {"summary": "This method failed its check, against 20 barriers for holes by photoemission on MoS₂ and WS₂ of one or more layers. A change of insulator was 1.31 eV off (root mean square), where 0.5 was allowed and predicting no change gives 1.28. The values were 1.0 eV off, and the worst, one each of TiO₂ and ZnO, 2.5 eV. Three changes of channel on silica were 0.95 eV off, against 0.57. Six conduction edges by internal photoemission were from 0.4 eV too low to 1.4 eV too high. These figures are from before hydrogen was tethered to the anions in the melt. The channel's gap, which the barrier for electrons subtracts, is unchecked, as are the density, the permittivity and the bonds.", "properties": {}}, "caveats": ["The barriers rest on the dipoles of the film's faces, which the potential and the assumed amount of hydrogen set, and the standard errors leave that out. The potential feels no long-range field, and nothing keeps a film unpolarised. So a stack's barriers are for the film's middle, between faces whose own can differ by 2 eV. An insulator that is grown on a sheet may meet it quite differently, and its screening of the sheet's gap isn't included.", "A stack has a gap if r²SCAN gives it over 0.3 eV at its one k-point. The others are averaged in, and the mean is unsound if they are the majority.", "By our own rule, a cell is partly crystallised if its cations' strongest Bragg peak is over half a perfect crystal's. Glassy ones have 0.15 to 0.4 of it, and some lie between.", "The hybrid's gaps of these glasses can miss those of real films by about 2 eV either way. Silica's is 9.9 eV against a measured 8.9 (Afanas'ev and Stesmans, 2000).", "The quick quench leaves defects in some films, such as molecules of water, or silicon with under four anions."], "this_stack": {"electron_barrier_ev": 1.41, "hole_barrier_ev": 1.155, "r2scan_gap_at_one_k_point_ev": 0.75}, "mean_of_all_stacks": {"electron_barrier_ev": 1.307, "hole_barrier_ev": 1.258, "percent_with_a_gap": 62.5}, "partly_crystallised": false, "strongest_bragg_peak_of_the_cations": 0.329, "closest_pair_across_without_hydrogen": {"atoms": "S–N", "angstrom": 1.64}, "hydrogens_on_no_anion": 0, "oxygens_with_two_or_more_hydrogens": 0, "silicons_with_under_four_anions": 8, "quench_ps": 14.1, "structure_from_learned_potential": {"lattice_angstrom": [[10.97, 0.0, 0.0], [-5.485, 9.5, 0.0], [0.0, 0.0, 27.203]], "sites_fractional": [["W", 0.1777, 0.6598, 0.0564], ["S", 0.8442, 0.3268, 0.9969], ["S", 0.8439, 0.3269, 0.1123], ["W", 0.3446, 0.9938, 0.055], ["S", 0.0132, 0.6579, 0.9982], ["S", 0.0086, 0.6604, 0.1125], ["W", 0.1762, 0.1587, 0.0532], ["S", 0.8429, 0.8247, 0.9959], ["S", 0.8438, 0.8266, 0.1103], ["W", 0.343, 0.4928, 0.0555], ["S", 0.0111, 0.1619, 0.9958], ["S", 0.0099, 0.1585, 0.1109], ["W", 0.5107, 0.8255, 0.0556], ["S", 0.1778, 0.4948, 0.998], ["S", 0.1758, 0.4918, 0.1133], ["W", 0.511, 0.3262, 0.0535], ["S", 0.1794, 0.9931, 0.9962], ["S", 0.1755, 0.9932, 0.1114], ["W", 0.6761, 0.6581, 0.0535], ["S", 0.3442, 0.3281, 0.9966], ["S", 0.3417, 0.3235, 0.1104], ["W", 0.8446, 0.9936, 0.0526], ["S", 0.5075, 0.6575, 0.9985], ["S", 0.5121, 0.6592, 0.1128], ["W", 0.6779, 0.1614, 0.0544], ["S", 0.3454, 0.8267, 0.9993], ["S", 0.345, 0.8282, 0.1135], ["W", 0.844, 0.4923, 0.0545], ["S", 0.5107, 0.1589, 0.9966], ["S", 0.511, 0.1615, 0.1117], ["W", 0.0111, 0.8259, 0.0531], ["S", 0.6787, 0.4925, 0.996], ["S", 0.6772, 0.493, 0.1111], ["W", 0.0098, 0.3266, 0.0545], ["S", 0.6743, 0.9923, 0.9973], ["S", 0.681, 0.9953, 0.111], ["Si", 0.1322, 0.1508, 0.6251], ["N", 0.8654, 0.6031, 0.3336], ["N", 0.3435, 0.525, 0.4722], ["N", 0.6421, 0.0913, 0.4842], ["N", 0.8285, 0.3578, 0.3125], ["Si", 0.5795, 0.9454, 0.4469], ["Si", 0.0386, 0.4423, 0.432], ["Si", 0.8465, 0.0589, 0.5735], ["Si", 0.037, 0.0133, 0.7187], ["N", 0.2583, 0.7508, 0.5433], ["N", 0.11, 0.7984, 0.3196], ["Si", 0.0144, 0.6453, 0.4338], ["N", 0.2497, 0.8645, 0.6659], ["N", 0.7395, 0.355, 0.6179], ["N", 0.8396, 0.3247, 0.8778], ["Si", 0.8232, 0.1975, 0.4948], ["N", 0.2436, 0.7006, 0.7412], ["N", 0.8834, 0.3506, 0.4636], ["Si", 0.1038, 0.868, 0.6474], ["N", 0.4801, 0.1425, 0.6523], ["N", 0.6899, 0.0789, 0.3066], ["Si", 0.026, 0.6102, 0.3194], ["Si", 0.7504, 0.3938, 0.461], ["N", 0.2684, 0.5315, 0.3372], ["N", 0.2683, 0.17, 0.5864], ["N", 0.746, 0.9313, 0.5304], ["Si", 0.0853, 0.2022, 0.4499], ["Si", 0.4171, 0.9859, 0.6822], ["N", 0.0144, 0.0822, 0.5764], ["N", 0.1966, 0.5009, 0.5414], ["Si", 0.4248, 0.4835, 0.2507], ["N", 0.2577, 0.7349, 0.8939], ["Si", 0.1426, 0.2287, 0.2828], ["N", 0.068, 0.5366, 0.2699], ["Si", 0.7661, 0.4686, 0.7576], ["N", 0.2245, 0.3282, 0.6415], ["Si", 0.917, 0.6854, 0.7148], ["Si", 0.6972, 0.8214, 0.8918], ["N", 0.3426, 0.0707, 0.3567], ["N", 0.4271, 0.1414, 0.453], ["Si", 0.7818, 0.6651, 0.8077], ["N", 0.946, 0.1047, 0.713], ["N", 0.6498, 0.3305, 0.5145], ["N", 0.1126, 0.0241, 0.6633], ["N", 0.7559, 0.0029, 0.6294], ["N", 0.5864, 0.9366, 0.2245], ["Si", 0.4226, 0.7882, 0.8731], ["Si", 0.127, 0.7138, 0.8533], ["N", 0.7895, 0.4741, 0.2219], ["N", 0.2403, 0.2598, 0.3407], ["N", 0.438, 0.0123, 0.7443], ["Si", 0.8016, 0.4364, 0.3598], ["N", 0.2353, 0.3803, 0.2496], ["Si", 0.7928, 0.672, 0.4993], ["N", 0.5592, 0.187, 0.2319], ["N", 0.6402, 0.3141, 0.7325], ["Si", 0.4809, 0.8065, 0.2644], ["N", 0.6688, 0.3275, 0.401], ["N", 0.5268, 0.9983, 0.3949], ["N", 0.8049, 0.0149, 0.878], ["N", 0.9586, 0.2989, 0.6463], ["N", 0.8446, 0.2361, 0.2373], ["Si", 0.506, 0.1472, 0.4016], ["N", 0.9406, 0.7147, 0.6535], ["N", 0.8998, 0.8464, 0.4777], ["N", 0.1991, 0.864, 0.8139], ["Si", 0.4267, 0.1735, 0.5976], ["Si", 0.152, 0.104, 0.5365], ["N", 0.4768, 0.7818, 0.48], ["Si", 0.1711, 0.5991, 0.5822], ["N", 0.939, 0.8275, 0.8287], ["N", 0.97, 0.6503, 0.8889], ["N", 0.529, 0.7336, 0.5899], ["N", 0.4174, 0.0579, 0.553], ["N", 0.1129, 0.3983, 0.7339], ["N", 0.4934, 0.4066, 0.2128], ["Si", 0.6196, 0.3571, 0.2242], ["Si", 0.9483, 0.6631, 0.5941], ["Si", 0.8839, 0.7454, 0.8862], ["N", 0.7755, 0.5015, 0.8192], ["Si", 0.6773, 0.4241, 0.5705], ["N", 0.0931, 0.0725, 0.2562], ["N", 0.1935, 0.2462, 0.4995], ["Si", 0.8783, 0.4091, 0.2498], ["N", 0.0599, 0.8051, 0.4118], ["N", 0.513, 0.5241, 0.3025], ["N", 0.0611, 0.5578, 0.8205], ["N", 0.5116, 0.3601, 0.5942], ["Si", 0.0885, 0.5426, 0.7587], ["N", 0.4024, 0.8854, 0.302], ["Si", 0.2854, 0.7289, 0.6801], ["N", 0.0205, 0.2528, 0.3172], ["Si", 0.8198, 0.9439, 0.4732], ["N", 0.9684, 0.2229, 0.8142], ["N", 0.116, 0.0784, 0.4194], ["Si", 0.6588, 0.1145, 0.2428], ["N", 0.6714, 0.1189, 0.8071], ["N", 0.8567, 0.8496, 0.3555], ["Si", 0.5063, 0.6404, 0.454], ["Si", 0.0864, 0.924, 0.7935], ["Si", 0.2797, 0.4164, 0.5214], ["N", 0.5414, 0.7896, 0.9092], ["Si", 0.2411, 0.8981, 0.5457], ["Si", 0.239, 0.1359, 0.375], ["N", 0.4472, 0.8425, 0.8168], ["N", 0.1202, 0.0966, 0.7719], ["N", 0.1084, 0.3413, 0.4154], ["Si", 0.615, 0.1455, 0.7533], ["Si", 0.6966, 0.8048, 0.3734], ["Si", 0.2817, 0.9179, 0.3243], ["N", 0.4676, 0.8568, 0.6697], ["Si", 0.1317, 0.406, 0.6694], ["N", 0.2102, 0.5802, 0.6447], ["N", 0.1696, 0.9748, 0.5052], ["N", 0.0975, 0.8326, 0.5854], ["N", 0.705, 0.1511, 0.6981], ["N", 0.9195, 0.1219, 0.4715], ["N", 0.5534, 0.6401, 0.3953], ["N", 0.992, 0.5322, 0.5847], ["Si", 0.653, 0.2631, 0.6712], ["N", 0.1407, 0.6096, 0.4567], ["Si", 0.9522, 0.7742, 0.3554], ["Si", 0.8405, 0.1367, 0.6754], ["N", 0.844, 0.5768, 0.4604], ["N", 0.9386, 0.5424, 0.7318], ["Si", 0.5948, 0.7739, 0.5341], ["Si", 0.0679, 0.9232, 0.4536], ["N", 0.02, 0.8539, 0.7357], ["Si", 0.5849, 0.8628, 0.6296], ["N", 0.8374, 0.824, 0.9352], ["N", 0.6286, 0.6597, 0.4977], ["Si", 0.4584, 0.6015, 0.3409], ["Si", 0.3354, 0.8578, 0.7797], ["Si", 0.2223, 0.5252, 0.2722], ["Si", 0.5223, 0.1489, 0.5017], ["N", 0.7056, 0.9079, 0.4248], ["Si", 0.892, 0.3536, 0.5991], ["N", 0.7078, 0.6858, 0.862], ["N", 0.7561, 0.6239, 0.7449], ["Si", 0.8973, 0.4829, 0.8547], ["Si", 0.825, 0.1955, 0.8419], ["Si", 0.8557, 0.2193, 0.3011], ["Si", 0.0437, 0.2194, 0.7643], ["Si", 0.2797, 0.6444, 0.4969], ["N", 0.3814, 0.6406, 0.2441], ["Si", 0.3573, 0.3683, 0.5939], ["N", 0.9847, 0.5181, 0.3849], ["N", 0.5639, 0.7989, 0.3276], ["N", 0.795, 0.6049, 0.559], ["Si", 0.1615, 0.3593, 0.3565], ["N", 0.8549, 0.2186, 0.5566], ["Si", 0.5562, 0.9534, 0.3386], ["H", 0.5652, 0.9107, 0.1885], ["H", 0.0051, 0.9855, 0.268], ["H", 0.4234, 0.3416, 0.1873], ["H", 0.1134, 0.0655, 0.2204], ["H", 0.2227, 0.6738, 0.9242], ["H", 0.8371, 0.0554, 0.9126], ["H", 0.8965, 0.0338, 0.8613], ["H", 0.5964, 0.0164, 0.8175]]}, "structure_after_r2scan": {"lattice_angstrom": [[10.97, 0.0, 0.0], [-5.485, 9.5, 0.0], [0.0, 0.0, 27.203]], "sites_fractional": [["W", 0.1976, 0.6469, 0.0541], ["S", 0.8642, 0.3135, 0.995], ["S", 0.864, 0.3141, 0.111], ["W", 0.3639, 0.9805, 0.0526], ["S", 0.0332, 0.6441, 0.9955], ["S", 0.0296, 0.6482, 0.1107], ["W", 0.1953, 0.1448, 0.0513], ["S", 0.8565, 0.8132, 0.9955], ["S", 0.865, 0.8137, 0.1084], ["W", 0.3634, 0.4797, 0.0537], ["S", 0.0298, 0.1484, 0.994], ["S", 0.0317, 0.1467, 0.1104], ["W", 0.5313, 0.8123, 0.0544], ["S", 0.1977, 0.4808, 0.9959], ["S", 0.1961, 0.4791, 0.1114], ["W", 0.531, 0.3129, 0.0518], ["S", 0.199, 0.9799, 0.9933], ["S", 0.1951, 0.9787, 0.1094], ["W", 0.6934, 0.6425, 0.0532], ["S", 0.3636, 0.3145, 0.9945], ["S", 0.3613, 0.3091, 0.109], ["W", 0.8644, 0.9837, 0.0523], ["S", 0.5283, 0.6444, 0.9966], ["S", 0.5303, 0.6448, 0.1123], ["W", 0.6972, 0.1482, 0.053], ["S", 0.3671, 0.8132, 0.9972], ["S", 0.3641, 0.815, 0.1117], ["W", 0.8643, 0.4798, 0.0527], ["S", 0.5311, 0.1462, 0.9944], ["S", 0.5297, 0.1471, 0.1099], ["W", 0.032, 0.8129, 0.0507], ["S", 0.6982, 0.48, 0.9942], ["S", 0.6967, 0.4774, 0.1102], ["W", 0.0301, 0.3131, 0.0531], ["S", 0.6946, 0.9803, 0.9959], ["S", 0.6997, 0.9827, 0.1106], ["Si", 0.1189, 0.1509, 0.6252], ["N", 0.8712, 0.6083, 0.3309], ["N", 0.3371, 0.5291, 0.4739], ["N", 0.6235, 0.1023, 0.4799], ["N", 0.8397, 0.3578, 0.3138], ["Si", 0.5695, 0.9489, 0.4461], ["Si", 0.0314, 0.4483, 0.4348], ["Si", 0.8347, 0.0625, 0.5734], ["Si", 0.0261, 0.0145, 0.7189], ["N", 0.2515, 0.7553, 0.5448], ["N", 0.1149, 0.8083, 0.3188], ["Si", 0.0095, 0.6523, 0.4337], ["N", 0.2386, 0.8646, 0.6653], ["N", 0.7271, 0.3571, 0.6163], ["N", 0.8301, 0.3282, 0.8804], ["Si", 0.808, 0.2005, 0.4945], ["N", 0.2346, 0.7021, 0.7417], ["N", 0.8743, 0.3574, 0.4657], ["Si", 0.0923, 0.8689, 0.6477], ["N", 0.4704, 0.1413, 0.6499], ["N", 0.6967, 0.0811, 0.309], ["Si", 0.035, 0.6238, 0.3165], ["Si", 0.7441, 0.4026, 0.459], ["N", 0.2726, 0.5368, 0.3403], ["N", 0.2557, 0.1691, 0.5867], ["N", 0.7318, 0.9394, 0.5293], ["Si", 0.0743, 0.2028, 0.4506], ["Si", 0.4061, 0.9869, 0.6819], ["N", 0.0022, 0.0846, 0.576], ["N", 0.1857, 0.5043, 0.5417], ["Si", 0.4352, 0.4866, 0.2532], ["N", 0.2497, 0.7365, 0.8933], ["Si", 0.1689, 0.2312, 0.2951], ["N", 0.0759, 0.5386, 0.2709], ["Si", 0.755, 0.4693, 0.7569], ["N", 0.2127, 0.329, 0.641], ["Si", 0.9065, 0.6871, 0.7149], ["Si", 0.6847, 0.8158, 0.8921], ["N", 0.354, 0.0868, 0.3538], ["N", 0.4113, 0.1655, 0.441], ["Si", 0.7709, 0.6634, 0.8079], ["N", 0.9357, 0.1066, 0.713], ["N", 0.6315, 0.3395, 0.5102], ["N", 0.0996, 0.0245, 0.6633], ["N", 0.7458, 0.0043, 0.6293], ["N", 0.593, 0.9377, 0.2258], ["Si", 0.4143, 0.7889, 0.8728], ["Si", 0.119, 0.7146, 0.8529], ["N", 0.8018, 0.4745, 0.2232], ["N", 0.2596, 0.2741, 0.3547], ["N", 0.428, 0.0148, 0.7439], ["Si", 0.8087, 0.4418, 0.358], ["N", 0.248, 0.3771, 0.2567], ["Si", 0.7841, 0.6772, 0.499], ["N", 0.5698, 0.19, 0.2337], ["N", 0.6285, 0.3167, 0.7309], ["Si", 0.4795, 0.8077, 0.2642], ["N", 0.6702, 0.3328, 0.3982], ["N", 0.519, 0.0006, 0.3939], ["N", 0.7918, 0.0018, 0.8749], ["N", 0.948, 0.2997, 0.6454], ["N", 0.8555, 0.2346, 0.2397], ["Si", 0.511, 0.157, 0.3937], ["N", 0.9284, 0.7163, 0.6535], ["N", 0.8903, 0.8516, 0.4784], ["N", 0.1903, 0.8657, 0.8139], ["Si", 0.4172, 0.1749, 0.5957], ["Si", 0.1395, 0.1035, 0.5365], ["N", 0.4683, 0.7862, 0.4802], ["Si", 0.1607, 0.6019, 0.583], ["N", 0.928, 0.8264, 0.828], ["N", 0.9628, 0.6518, 0.8889], ["N", 0.5212, 0.7366, 0.5899], ["N", 0.4056, 0.0671, 0.5475], ["N", 0.1026, 0.3994, 0.7336], ["N", 0.5054, 0.4113, 0.2146], ["Si", 0.6309, 0.3602, 0.2255], ["Si", 0.9365, 0.665, 0.5942], ["Si", 0.8771, 0.7453, 0.8856], ["N", 0.7667, 0.5013, 0.8186], ["Si", 0.665, 0.4271, 0.5689], ["N", 0.1352, 0.0741, 0.2706], ["N", 0.1841, 0.2482, 0.5004], ["Si", 0.8891, 0.4076, 0.2515], ["N", 0.0542, 0.8107, 0.4111], ["N", 0.5247, 0.534, 0.3045], ["N", 0.0507, 0.5583, 0.8203], ["N", 0.499, 0.361, 0.5926], ["Si", 0.0784, 0.5438, 0.7586], ["N", 0.4047, 0.8943, 0.2996], ["Si", 0.2751, 0.73, 0.6806], ["N", 0.0332, 0.2516, 0.3221], ["Si", 0.8097, 0.9487, 0.4732], ["N", 0.9569, 0.2286, 0.8137], ["N", 0.1102, 0.0825, 0.4214], ["Si", 0.6688, 0.1156, 0.2447], ["N", 0.6614, 0.1269, 0.807], ["N", 0.8517, 0.8499, 0.3561], ["Si", 0.4985, 0.643, 0.4546], ["Si", 0.0764, 0.9239, 0.7936], ["Si", 0.2684, 0.4186, 0.5225], ["N", 0.5278, 0.7815, 0.9093], ["Si", 0.2283, 0.8987, 0.5452], ["Si", 0.2781, 0.1583, 0.3941], ["N", 0.4401, 0.8461, 0.8169], ["N", 0.1065, 0.0963, 0.7726], ["N", 0.1016, 0.3487, 0.4195], ["Si", 0.6041, 0.1492, 0.7528], ["Si", 0.6928, 0.808, 0.3742], ["Si", 0.2865, 0.9376, 0.3195], ["N", 0.4568, 0.8579, 0.6695], ["Si", 0.1203, 0.407, 0.6695], ["N", 0.1993, 0.5815, 0.6451], ["N", 0.1613, 0.9759, 0.5041], ["N", 0.0856, 0.8349, 0.5852], ["N", 0.6946, 0.1535, 0.6975], ["N", 0.9073, 0.1268, 0.4714], ["N", 0.5513, 0.6431, 0.3969], ["N", 0.9817, 0.5352, 0.5849], ["Si", 0.6418, 0.2645, 0.6701], ["N", 0.136, 0.6182, 0.4577], ["Si", 0.952, 0.7793, 0.354], ["Si", 0.83, 0.1383, 0.6751], ["N", 0.8364, 0.5848, 0.4592], ["N", 0.9281, 0.5437, 0.7313], ["Si", 0.5846, 0.7789, 0.5341], ["Si", 0.0563, 0.9266, 0.4527], ["N", 0.0112, 0.8554, 0.7354], ["Si", 0.5755, 0.8637, 0.6303], ["N", 0.834, 0.8175, 0.9362], ["N", 0.621, 0.6661, 0.4984], ["Si", 0.4601, 0.6044, 0.3421], ["Si", 0.3271, 0.8601, 0.7799], ["Si", 0.2279, 0.522, 0.2754], ["Si", 0.5032, 0.1624, 0.496], ["N", 0.6974, 0.9132, 0.4244], ["Si", 0.8806, 0.356, 0.5987], ["N", 0.6987, 0.6826, 0.8629], ["N", 0.7456, 0.6256, 0.7449], ["Si", 0.8883, 0.4842, 0.855], ["Si", 0.8159, 0.2064, 0.8411], ["Si", 0.8678, 0.2179, 0.304], ["Si", 0.0327, 0.2209, 0.7646], ["Si", 0.2725, 0.6489, 0.498], ["N", 0.384, 0.6386, 0.2455], ["Si", 0.3431, 0.3652, 0.594], ["N", 0.9802, 0.5229, 0.3874], ["N", 0.5594, 0.8002, 0.3287], ["N", 0.7849, 0.6071, 0.5582], ["Si", 0.1704, 0.3665, 0.363], ["N", 0.8386, 0.2195, 0.5564], ["Si", 0.5543, 0.9557, 0.3381], ["H", 0.5944, 0.9128, 0.1901], ["H", 0.0363, 0.9924, 0.2766], ["H", 0.4326, 0.3437, 0.1901], ["H", 0.1603, 0.0747, 0.2347], ["H", 0.2132, 0.6732, 0.9232], ["H", 0.8518, 0.0508, 0.9051], ["H", 0.8659, 0.0119, 0.8496], ["H", 0.5885, 0.0241, 0.8177]]}, "definitions": "The barrier for holes is the channel's valence edge less the insulator's, and that for electrons is the insulator's conduction edge less the channel's. By our own rule, the glass's valence edge passes over one filled level for every 20 anions, which in oxides usually puts it 0.2 to 0.7 eV under the highest, and with nitrogen can put it further. Its conduction edge passes over up to as many empty levels that are spread over fewer than ten atoms.", "run_times": ["r²SCAN and HSE06 on the channel in our DFT code, 2 runs (3 to 12 atoms): 22 to 28 s each on 16 vCPUs (AMD EPYC, Intel Xeon).", "melt, quench and vibrations of the glass with PET-MAD, 6 runs (133 atoms): 1,193 to 2,616 s each on 4 vCPUs (AMD EPYC, Intel Xeon).", "r²SCAN relaxation of the glass in our DFT code, 4 runs (133 atoms): 79 to 290 s each on 16 vCPUs (AMD EPYC, Intel Xeon).", "levels of the glass in our DFT code, once with HSE06 and twice with dielectric-dependent PBE0, 4 runs (133 atoms): 159 to 554 s each on 16 vCPUs (AMD EPYC).", "r²SCAN relaxation of the glass in our DFT code, with no result, 2 runs: 426 to 489 s each on 16 vCPUs (AMD EPYC, Intel Xeon).", "melt and quench of the film with PET-MAD, 16 runs (160 atoms): 2,621 to 3,256 s each on 4 vCPUs (AMD EPYC).", "relaxation of the sheet on the film with PET-MAD and D3, 16 runs (196 atoms): 550 to 832 s each on 4 vCPUs (AMD EPYC).", "r²SCAN+rVV10 relaxation of the stack in our DFT code, 16 runs (196 atoms): 64 to 168 s each on 16 vCPUs (AMD EPYC, Intel Xeon)."]}